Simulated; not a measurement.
{"formula": "ScInS3", "space_group": "Cmc2_1", "property": "self-trapping of a carrier as a small polaron", "of": {"carrier": "hole"}, "method": {"name": "r²SCAN+rVV10 supercell at one k-point, searched from several distortions in PBEsol, with the carrier's self-interaction avoided by taking its energy from an orbital of the distorted, neutral cell and its forces from a run with a twentieth of it, and corrected for the cell's size", "program": "VASP 6.6.1, with our DFT code for the permittivities, and pydefect 0.10.1 for the correction", "known_error": "In 34 cases in oxides and halides, of which only three were free holes, it agreed with measurement on whether a carrier traps itself."}, "notes": ["A starting distortion around a single atom was calculated for S, and for no other element.", "Only a few of the crystal's bonds and sites were distorted, so a trap elsewhere isn't ruled out.", "The remaining notes are on the crystal's structure and ground state.", "The gap in r²SCAN+rVV10 is typically 20 to 30% too narrow, by our tests."], "values": {"trapping_energy_eV": 0.0}, "structure": {"cell": {"a": 3.87, "b": 19.009, "c": 6.332}, "sites": [["Sc", "4a", 0, 0.1698, 0], ["In", "4a", 0, 0.3897, 0.0615], ["S", "4a", 0, 0.0602, 0.7466], ["S", "4a", 0, 0.2738, 0.2669], ["S", "4a", 0, 0.3924, 0.682]], "relaxed_in": "r²SCAN+rVV10", "starting_structure": "a calculated one from the Alexandria database"}, "ground_state": {"method": "r²SCAN+rVV10", "program": "our DFT code", "energy_above_hull_meV_per_atom": 52, "magnetic_order": "none"}, "notes_on_the_results": {"notes": ["The supercell has 50 atoms, and its images lie 10.0 Å apart. In that cell, at one mean-value k-point, away from Γ, VASP relaxed five starting distortions with PBEsol, and then with r²SCAN+rVV10 the two lowest that stayed localised and the likeliest that didn't. In r²SCAN+rVV10, at that k-point, the undistorted cell's highest filled orbital is 90% on S and 7% on Sc, counting only what lies within spheres about the atoms.", "No self-trapped hole was found. Held on a single S (one with 1 In and 2 Sc neighbours), it costs 0.22 eV more than a free hole at the valence-band top, and is on the verge of spreading out. So the trapping energy is given as 0. A large polaron, wider than the cell, isn't ruled out."]}, "run_times": {"this_property": ["Our DFT code, r²SCAN single point, 2 runs (10 atoms): 6 s (36 k-points) and 12 s (200 k-points) on 4 vCPUs (AMD EPYC).", "Our DFT code, r²SCAN single point with band energies, 2 runs (10 atoms, 36 k-points): 6 s (bands at 14 k-points) and 23 s (bands at 62 k-points) on 4 vCPUs (AMD EPYC).", "Our DFT code, r²SCAN DFPT Γ-point phonons, permittivity and Born charges with their ground state (10 atoms, 60 k-points, further k-points of its own for the field's response): 54 s on 16 vCPUs (AMD EPYC).", "pydefect, finite-size charge corrections, 7 runs: 3 to 4 s each on 4 vCPUs (AMD EPYC), summing to 26 s."]}}